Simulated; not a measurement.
{"formula": "SrTi2O5", "space_group": "Cmcm", "property": "surface energy and band edges", "of": {"face": "(1 0 0)", "termination": "SrTi2O5, with SrTi2O5 at 1.94 Å beneath it as cut"}, "method": {"name": "r²SCAN on a slab, with HSE06 for the band edges that are marked so", "program": "dft", "known_error": "In our tests on ten faces, ionisation energies were on average 0.4 eV off in HSE06 and 0.8 in r²SCAN, and up to 1.1 and 1.7 too low (MgO), and seven faces' affinities 0.3 and 0.4 eV off on average, and up to 0.9 and 1.2; the surface energy is untested."}, "notes": ["The band edges are the crystal's own, and leave out the face's states in the gap.", "The cut breaks 7.9 Sr–O (2.41 Å) and 7.9 Ti–O (1.99 Å) bonds per nm², for the two new faces together.", "The slab is bare and stoichiometric. A learned potential (PET-OMat) chose its cut and starting positions, from which r²SCAN relaxed it, with its middle held. A reconstruction may have been missed.", "The remaining notes are on the crystal's structure and ground state.", "The gap in r²SCAN is typically 20 to 30% too narrow, by our tests."], "caution": "The crystal's structure or ground state is in some doubt; see the notes after the results.", "values": {"surface_energy_J_per_m2": 0.96, "ionisation_energy_eV": 5.7, "electron_affinity_eV": 2.94, "ionisation_energy_hse06_eV": 6.41, "electron_affinity_hse06_eV": 2.49, "gap_at_face_eV": 2.27, "filled_surface_states_above_valence_top_eV": 0.48, "tensile_surface_stress_averaged_over_directions_N_per_m": 2.1, "outer_atoms_move_out_from_slab_middle_A": {"Sr": 0.06, "O": {"least": -0.04, "greatest": 0.11}, "Ti": -0.17}}, "structure": {"cell": {"a": 3.873, "b": 10.052, "c": 10.027}, "sites": [["Sr", "4c", 0, 0.0734, 0.25], ["Ti", "8f", 0, 0.3614, 0.059], ["O", "4c", 0, 0.3181, 0.25], ["O", "8f", 0, 0.1734, 0.5327], ["O", "8f", 0, 0.4581, 0.6104]], "relaxed_in": "r²SCAN", "starting_structure": "a calculated one from the Alexandria database", "slab": {"atoms": 144, "thickness_A": 17.4, "surface_cell": {"a": 10.03, "b": 10.05, "gamma": 90.0}}}, "ground_state": {"method": "r²SCAN", "program": "dft", "energy_above_hull_meV_per_atom": 65, "magnetic_order": "none"}, "notes_on_the_results": {"notes": ["The remaining notes are on the crystal's structure and ground state.", "Another structure of this formula, one built by analogy with a form of BaTi₂O₅, in space group C2, lies 53 meV per atom below the crystal."]}, "run_times": {"this_property": ["The learned potential PET-OMat, first guess at the structure, which DFT may not use (16 atoms): 11 s on 4 vCPUs (AMD EPYC).", "The learned potential PET-OMat, screening and relaxations of candidate slabs, 3 runs (at most 128 atoms): from 98 s (1 face) to 7.0 min (13 faces) on 16 vCPUs, summing to 11 min.", "r²SCAN relaxation in a fixed cell, 5 runs (cell with vacuum): from 23 s (48 atoms, 10 k-points, 6 steps) to 2.1 min (96 atoms, 9 k-points, 10 steps) on 16 vCPUs (AMD EPYC), summing to 4.8 min.", "r²SCAN single point, 3 runs: from 15 s (16 atoms, 52 k-points) to 51 s (48 atoms, 12 k-points, cell with vacuum) on 4 vCPUs (AMD EPYC), summing to 1.8 min.", "r²SCAN single point, 6 runs (cell with vacuum): from 23 s (64 atoms, 12 k-points) to 55 s (96 atoms, 12 k-points) on 16 vCPUs (AMD EPYC), summing to 3.3 min.", "r²SCAN single point, 3 runs: from 12 s (32 atoms, 36 k-points) to 72 s (64 atoms, 12 k-points, cell with vacuum) on 4 vCPUs, summing to 1.8 min.", "r²SCAN single point with band energies, 3 runs (cell with vacuum): from 39 s (64 atoms, 12 k-points, bands at 21 k-points) to 2.6 min (96 atoms, 12 k-points, bands at 29 k-points) on 16 vCPUs (AMD EPYC), summing to 4.8 min.", "r²SCAN single point with band energies, 2 runs (16 atoms, bands at 1 k-point): 10 s (81 k-points) and 10 s (48 k-points) on 4 vCPUs (AMD EPYC).", "HSE06 single point with band energies (16 atoms, 81 k-points, bands at 5 k-points): 18 s on 16 vCPUs (AMD EPYC).", "HSE06 single point, 3 runs (cell with vacuum): from 65 s (48 atoms, 8 k-points) to 2.7 min (96 atoms, 4 k-points) on 16 vCPUs (AMD EPYC), summing to 5.1 min.", "r²SCAN relaxation in a fixed cell (64 atoms, 9 k-points, cell with vacuum, 9 steps): 4.5 min on 4 vCPUs (Intel Xeon Platinum 8488C).", "Together these used 8.3 vCPU-hours.", "These runs were for 3 cuts of its faces together."]}}